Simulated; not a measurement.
{"formula": "Sr2Pt3ZnAl4", "space_group": "P-4m2", "property": "Bader charges", "method": {"name": "r²SCAN, with Bader's analysis of the density", "program": "our DFT code", "known_error": "In our tests on over 100 crystals, our DFT code's and VASP's mean charges of an element differed by 0.01 e in the median, and by about 0.3 e at most, in perchlorates, where our DFT code's match a calculation with all the electrons."}, "notes": ["Sites are numbered by element in the order of the structure's list, and are given only where an element's atoms differ by 0.05 e or more.", "A Bader charge is not an oxidation state: in a salt it's usually smaller, and in an alloy it also counts how the atoms share the space.", "Our own script averages the atoms' charges, and gives any maximum of the density on a bond between two like atoms of a non-metal or metalloid to those atoms.", "Electrons between the atoms, as in an electride, count as an atom's unless the density has a maximum there.", "The values leave out spin–orbit coupling."], "structure": {"cell": {"a": 4.374, "c": 10.4}, "sites": [["Sr", "2g", 0, 0.5, 0.2465], ["Pt", "1a", 0, 0, 0], ["Pt", "2g", 0, 0.5, 0.6272], ["Zn", "1b", 0.5, 0.5, 0], ["Al", "1c", 0.5, 0.5, 0.5], ["Al", "1d", 0, 0, 0.5], ["Al", "2g", 0, 0.5, 0.8732]], "relaxed_in": "r²SCAN", "starting_structure": "a calculated one from the Alexandria database"}, "values": {"mean_charges_e": {"Sr": 1.4, "Pt": -2.83, "Zn": -0.73, "Al": 1.61}, "charges_of_unlike_sites_e": {"Pt1": -2.36, "Pt2": -3.06, "Al1": 1.78, "Al2": 1.77, "Al3": 1.44}, "mean_basin_volumes_Å3": {"Sr": 17.9, "Pt": 35.1, "Zn": 20.8, "Al": 9.3}}, "ground_state": {"method": "r²SCAN", "program": "our DFT code", "energy_above_hull_meV_per_atom": 37, "magnetic_order": "none"}, "run_times": {"this_property": ["Our DFT code, r²SCAN single point with Bader charges (10 atoms, 432 k-points): 26 s on 4 vCPUs (AMD EPYC)."]}}